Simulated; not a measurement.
{"title": "NF₃ breaking its N–F bond, on bare diamond(100), with symmetric dimers (2×1)", "sort": "an etchant's dissociation", "process": "chemical etching, by neutral molecules or atoms in a vacuum, with no ions, light or solvent", "equation": "the surface + NF₃(g) → F (on 1 C) + NF₂ (near the surface, with no covalent bond to it)", "notation": "A star marks an atom that is bound to the rest of the solid, a dot a dangling bond, and (g) one molecule or atom in the gas.", "surface": "bare diamond(100), with symmetric dimers (2×1).", "molecules": ["NF₃, nitrogen trifluoride"], "series": [{"series": "A molecule breaks one of its bonds on a bare surface (the surface: bare diamond(100), with symmetric dimers (2×1))", "what_changes": "the etchant", "here": "NF₃"}, {"series": "A molecule breaks one of its bonds on a bare surface (the etchant: NF₃)", "what_changes": "the surface and its site", "here": "bare diamond(100), with symmetric dimers (2×1)"}], "method": {"slab": "The slab was cut from the bulk crystal, with 8 atomic layers and a back of H-ended dimers. The lowest 3 layers and their H are held. For this record DFT relaxed all but the 64 held atoms of the slab's 144 (C₁₂₈H₁₆), in a periodic cell of 10.06 by 10.06 Å at 90° (1.01 nm²) that is 25 Å high. The cell's sides and the held atoms' places were set beforehand, with our DFT code, another plane-wave PAW code.", "dft": "Plane-wave PAW DFT in VASP 6.6.1, with a cutoff of 500 eV, a 2×2 mesh of k-points shifted from Γ by 0.5 and 0.5 of a step, Gaussian smearing of 0.01 eV and a dipole correction. Each gas is one molecule in a box, at the same cutoff. The PAW datasets are VASP's C_GW_new, F_GW_new, H_GW and N_GW_new, whose projectors are applied in real space on slabs. Structures were converged on r²SCAN+rVV10's own forces, to 0.03 eV/Å unless a doubt says otherwise, by our optimiser, in which a learned potential only chooses the next point. Each energy is then a single point from a fresh start, with its total moment held at a whole number. Where a closed shell on a slab had orbitals that polarise easily, or a narrow gap, a start with opposed moments was tried too, and a triplet if that won, if the gap was narrow or, in r²SCAN+rVV10, if one atom had filled and empty levels close together. A molecule with a small gap was tried at other total moments. Other methods began from r²SCAN+rVV10's moments, and on a slab kept an open shell's total. The lowest state is given, and that search can miss a lower one. The values in HSE06-D3(BJ), rev-vdW-DF2 and RPBE are such single points on r²SCAN+rVV10's structures, and not those methods' own minima or saddles. RPBE has no dispersion term, so can put a state that dispersion binds, as it does a large adsorbed molecule, far too high. Short launches in RPBE start each run, seed its spins, and print the charges of r²SCAN+rVV10's orbitals, which they then hold still. Their energies and forces, of which VASP can warn, aren't used. HSE06's exact exchange is on VASP's coarser grid (PRECFOCK = Fast), which by an estimate puts about 1% of such cases off by 0.02 to 0.05 eV, or over 10% of a small value.", "search": "Paths were searched with the potential PET-MAD (PET-MAD-S 1.6, learned from r²SCAN without spin), with D3(BJ) added. From 5 choices of reacting atoms it relaxed 112 poses with the bonds half made, tried to climb from 17 of them to saddles, and drove the bonds from 10 other starts, and found 15 paths, repeats included. The choices were of these sorts: with only F drawn to C; with F drawn to C and N to C. 3 of the lowest paths were then tried in DFT. The record gives one that runs downhill from the gas if there is one, and otherwise the lowest, preferring those without side reactions. Each saddle has a negative curvature in DFT, and was followed down on both sides. A lower path, or another reaction altogether, may exist. Any barrier between the gas and the path's start wasn't searched for in DFT. Beside those counts, a second search from 40 new starts, with another learned potential, offered DFT no further path. The lowest product was sought from poses of the whole gas, and then by 190 relaxations in another learned potential, with the fragments set down at random sites or as in like cases' products. DFT relaxed 4 of the forms that those searches gave. The times that are listed leave out those searches' runs on the potentials.", "zero_point_terms": "They are harmonic, from the vibrations of 10 atoms at and around the reacting bonds, with all the others held. DFT's are from central differences of 0.03 Å, which soften the turning of an X–H, so that a free H₂'s or HF's reads up to about 200i cm⁻¹. "}, "known_errors": ["This sort of step hasn't been checked against measurements. Where 17 saddles from the same search were set against experiments, mostly for small molecules on silicon and metals, r²SCAN+rVV10's energy from the gas was off by 0.38 eV on average (70% of their mean size), and too low in 16. These checks, and any counts of repeated searches, are from calculations in our DFT code, another code. The quickest 26 of 28 steps that were searched afresh in both codes had the same sort of outcome, though in one a search found only a part of the path. Their r²SCAN+rVV10 barriers and other energies differed by a mean 0.018 eV (under 2%), and by at most 0.05 eV but for two reaction energies (0.13 and 0.28 eV), whose searches probably found different products. The other 2 weren't compared.", "In a random 44 steps with a whole barrier, a harder search from another seed moved that by a mean 0.04 eV (3%), and lowered no highest saddle by over 0.05 eV, but in two it found only a barrier 0.3 or 0.5 eV (5 or 48%) higher. Of eight with a partial or stray path, it lowered one by 1.05 eV (75% of those barriers' mean). Of 11 with no barrier, it gave a saddle in one. ", "Energies are electronic ones, extrapolated to no smearing, with no zero-point, thermal or entropy terms and no spin–orbit coupling. They hold for this slab and coverage, and the slab's size wasn't varied for this case.", "The usual search tries only some starts, at nearby pairs of sites, so for a dissociation it can miss a much easier route, such as an attack from another side or by a farther atom."], "doubts": ["Some of these results are doubtful; see the notes after them."], "reacting_bonds": {"mechanism_searched": "One N–F bond parts. The halves were drawn towards open atoms of the surface, but are free to end anywhere, or to part further.", "site_and_mechanism": "with F drawn to C and N to C", "bonds_to_break": ["F146–N145"], "pairs_that_the_search_drew_together": ["C113–F146", "C116–N145"]}, "outcome": "One saddle was found on the path. The lowest product found with no other bond of the gas parted is F (on 1 C) + NF₂ (on 1 C).", "values": [{"quantity": "barrier", "definition": "The energy of the saddle less that of the path's start.", "eV": {"r²SCAN+rVV10": 0.32, "HSE06-D3(BJ)": 0.63, "rev-vdW-DF2": 0.26, "RPBE": 0.42}, "agreement": "The slab's 3 methods with dispersion span 0.37 eV, or 116% of r²SCAN+rVV10's value.", "zero_point_term_to_add_eV": {"r²SCAN+rVV10": -0.03}}, {"quantity": "saddle's energy from the gas", "definition": "The energy of the saddle less that of the reactants apart. It's negative where the saddle lies below the gas's level.", "eV": {"r²SCAN+rVV10": 0.12, "HSE06-D3(BJ)": 0.53, "rev-vdW-DF2": 0.11, "RPBE": 0.52}, "agreement": "The slab's 3 methods with dispersion agree on the sign, and span 0.42 eV, or 350% of r²SCAN+rVV10's value. RPBE, without dispersion, has the same sign as r²SCAN+rVV10.", "zero_point_term_to_add_eV": {"r²SCAN+rVV10": -0.02}}, {"quantity": "reverse barrier", "definition": "The energy of the saddle less that of the path's end.", "eV": {"r²SCAN+rVV10": 2.25, "HSE06-D3(BJ)": 2.58, "rev-vdW-DF2": 1.73, "RPBE": 1.91}, "agreement": "The slab's 3 methods with dispersion span 0.85 eV, or 38% of r²SCAN+rVV10's value.", "zero_point_term_to_add_eV": {"r²SCAN+rVV10": -0.03}}, {"quantity": "largest rise", "definition": "Each method's own largest rise from one state to a later one, between the reactants and the products, among the states that it calculated. In r²SCAN+rVV10 it's from the path's start to the saddle.", "eV": {"r²SCAN+rVV10": 0.32, "HSE06-D3(BJ)": 0.63, "rev-vdW-DF2": 0.26, "RPBE": 0.52}, "agreement": "The slab's 3 methods with dispersion span 0.37 eV, or 116% of r²SCAN+rVV10's value.", "zero_point_term_to_add_eV": {"r²SCAN+rVV10": -0.03}}, {"quantity": "adsorption energy", "definition": "The energy of the path's start less that of the reactants apart. It's negative where the gas binds, before it reacts. Only places near the reacting sites were searched.", "eV": {"r²SCAN+rVV10": -0.2, "HSE06-D3(BJ)": -0.1, "rev-vdW-DF2": -0.15, "RPBE": 0.1}, "agreement": "The slab's 3 methods with dispersion agree on the sign, and span 0.10 eV, or 50% of r²SCAN+rVV10's value. RPBE, without dispersion, has the opposite sign to r²SCAN+rVV10.", "zero_point_term_to_add_eV": {"r²SCAN+rVV10": 0.01}}, {"quantity": "reaction energy", "definition": "The energy of the path's end less that of the reactants apart. It's negative where the step releases energy. The product is the minimum in which this path ends, and may not be the lowest.", "eV": {"r²SCAN+rVV10": -2.14, "HSE06-D3(BJ)": -2.05, "rev-vdW-DF2": -1.63, "RPBE": -1.4}, "agreement": "The slab's 3 methods with dispersion agree on the sign, and span 0.51 eV, or 24% of r²SCAN+rVV10's value. RPBE, without dispersion, has the same sign as r²SCAN+rVV10.", "zero_point_term_to_add_eV": {"r²SCAN+rVV10": 0.01}}, {"quantity": "reaction energy to the lowest product found", "definition": "The energy of the same bond's splitting, to the lowest product of a separate search over sites and conformers, which a learned potential proposed and DFT relaxed. No path to that product was calculated. This case's series take this value. In it N145 is bonded to F148, F147 and C116; F146 is bonded to C113.", "eV": {"r²SCAN+rVV10": -4.53, "HSE06-D3(BJ)": -4.51, "rev-vdW-DF2": -4.24, "RPBE": -3.38}, "agreement": "The slab's 3 methods with dispersion agree on the sign, and span 0.29 eV, or 6% of r²SCAN+rVV10's value. RPBE, without dispersion, has the same sign as r²SCAN+rVV10."}], "rate_constants": {"about": "log₁₀ of rates in s⁻¹ over one saddle at one site, by harmonic transition-state theory. Each takes its method's energies, and r²SCAN+rVV10's quantum vibrations of the atoms that the zero-point terms cover, with those under 50 cm⁻¹ raised to that. The spread is that of the methods with dispersion. It isn't the whole error, since tunnelling, other paths, anharmonic motion and the other atoms' entropy are left out. None is given where a barrier is too low for the theory, or from a molecule that the method binds by under 3kT. They haven't been checked against measurements, and aren't rates of growth or etching.", "tables": [{"of": "From the gas over the saddle. It's for a free site and an ideal gas at 1 Torr, and holds while adsorbed molecules mostly desorb again. None is given where they would mostly fill the site.", "rates": [{"celsius": 25, "log10_per_second": {"r²SCAN+rVV10": -0.2, "HSE06-D3(BJ)": -7.1, "rev-vdW-DF2": 0.0, "RPBE": -6.9}, "spread_in_decades": 7.1}, {"celsius": 250, "log10_per_second": {"r²SCAN+rVV10": 1.0, "HSE06-D3(BJ)": -2.9, "rev-vdW-DF2": 1.1, "RPBE": -2.8}, "spread_in_decades": 4.0}, {"celsius": 600, "log10_per_second": {"r²SCAN+rVV10": 1.9, "HSE06-D3(BJ)": -0.5, "rev-vdW-DF2": 1.9, "RPBE": -0.4}, "spread_in_decades": 2.4}]}, {"of": "From the path's start over the saddle. The molecule can desorb instead, so this doesn't rank gases by how readily they react.", "rates": [{"celsius": 25, "log10_per_second": {"r²SCAN+rVV10": 7.1, "HSE06-D3(BJ)": 1.9, "rev-vdW-DF2": 8.1, "RPBE": null}, "spread_in_decades": 6.2}, {"celsius": 250, "log10_per_second": {"r²SCAN+rVV10": 9.2, "HSE06-D3(BJ)": null, "rev-vdW-DF2": 9.8, "RPBE": null}}]}, {"of": "Backwards from the path's end over the saddle.", "rates": [{"celsius": 25, "log10_per_second": {"r²SCAN+rVV10": -25.6, "HSE06-D3(BJ)": -31.0, "rev-vdW-DF2": -16.7, "RPBE": -19.8}, "spread_in_decades": 14.3}, {"celsius": 250, "log10_per_second": {"r²SCAN+rVV10": -9.3, "HSE06-D3(BJ)": -12.4, "rev-vdW-DF2": -4.3, "RPBE": -6.1}, "spread_in_decades": 8.1}, {"celsius": 600, "log10_per_second": {"r²SCAN+rVV10": -0.7, "HSE06-D3(BJ)": -2.5, "rev-vdW-DF2": 2.3, "RPBE": 1.3}, "spread_in_decades": 4.8}]}]}, "notes": ["In rev-vdW-DF2 the atoms' moments differ much from r²SCAN+rVV10's in the surface before the step, the path's start, the saddle and the path's end.", "In RPBE the atoms' moments differ much from r²SCAN+rVV10's in the surface before the step, the path's start, the saddle and the path's end."], "states": {"about": "All of these are r²SCAN+rVV10's, unless a key names another method. An atom's number is its place in the cell, and a bonded neighbour is any atom within about 1.3 times the sum of the covalent radii, which at a saddle can be a mere contact. Energies count from the surface before the step, with any arriving gas far away. An imaginary wavenumber is from DFT's curvature along a direction that the optimiser's model gave, so its size is roughly a lower limit. Stiff vibrations are the harmonic ones above 1300 cm⁻¹, of the atoms around the reacting bonds alone. An atom's moment is that within its Voronoi cell. A slab's gap and edges are those of the whole thin slab at its k-points, surface states and underside included, so they aren't the material's own. Those points omit Γ, so they can overstate even the slab's gap, and serve only to compare states. Where a molecule has no bound empty level, its LUMO is a state of its box. The dipole is the whole cell's, and is positive where its positive end is on top. Bader's charges are from VASP's smooth valence density, in basins that critic2 found, and in tests lay up to 0.23 e from those of our DFT code (about 6% of Si's, and 10% of H's). ", "in_order": [{"state": "the surface before the step", "is": "a minimum", "bonded_neighbours_Å": {"C113": "C116 1.39, C102 1.51, C98 1.51", "C116": "C113 1.39, C97 1.51, C101 1.51"}, "bader_charges_e": {"C113": -0.01, "C116": -0.08}, "moments_muB": {"cell": 0.0, "C128": -0.36, "C125": 0.36, "C122": 0.35, "C127": -0.35}, "gap_eV": {"r²SCAN+rVV10": 1.83, "HSE06-D3(BJ)": 2.64}, "band_edges_from_the_vacuum_eV": {"r²SCAN+rVV10": {"highest_filled": -5.95, "lowest_empty": -4.12}, "HSE06-D3(BJ)": {"highest_filled": -6.36, "lowest_empty": -3.73}}, "dipole_e_Å": -1.47}, {"state": "the arriving gas", "is": "a molecule of NF₃", "lengths_Å": {"F146–N145": 1.38}, "bonded_neighbours_Å": {"N145": "F148 1.38, F147 1.38, F146 1.38", "F146": "N145 1.38"}, "bader_charges_e": {"N145": 0.9, "F146": -0.3}, "homo_lumo_gap_eV": {"r²SCAN+rVV10": 8.01, "HSE06-D3(BJ)": 9.67}}, {"state": "the path's start", "is": "a minimum", "energy_eV": -0.2, "lengths_Å": {"F146–N145": 1.39, "C113–F146": 2.93, "C116–N145": 5.18}, "bonded_neighbours_Å": {"C113": "C116 1.39, C102 1.51, C98 1.51", "C116": "C113 1.39, C101 1.51, C97 1.51", "N145": "F147 1.38, F148 1.38, F146 1.39", "F146": "N145 1.39"}, "bader_charges_e": {"C113": 0.01, "C116": -0.08, "N145": 0.9, "F146": -0.32, "sum over the atoms from the gas": -0.03}, "moments_muB": {"cell": 0.0, "C115": 0.36, "C121": -0.36, "C124": 0.36, "C128": 0.35}, "gap_eV": {"r²SCAN+rVV10": 1.82, "HSE06-D3(BJ)": 2.67}, "dipole_e_Å": -1.4}, {"state": "the saddle", "is": "a saddle", "energy_eV": 0.12, "lengths_Å": {"F146–N145": 1.65, "C113–F146": 2.06, "C116–N145": 4.61}, "imaginary_wavenumber_per_cm": 586, "stiff_vibrations_per_cm": [1301], "bonded_neighbours_Å": {"C113": "C116 1.43, C98 1.50, C102 1.50", "C116": "C113 1.43, C97 1.50, C101 1.50", "N145": "F148 1.36, F147 1.36, F146 1.65", "F146": "N145 1.65"}, "bader_charges_e": {"C113": 0.05, "C116": 0.0, "N145": 0.81, "F146": -0.4, "sum over the atoms from the gas": -0.2}, "moments_muB": {"cell": 0.0, "C116": 0.53, "C121": -0.36, "C124": 0.36, "C113": -0.35}, "gap_eV": {"r²SCAN+rVV10": 1.57, "HSE06-D3(BJ)": 2.23}, "dipole_e_Å": -1.46}, {"state": "the path's end", "is": "a minimum", "energy_eV": -2.14, "lengths_Å": {"F146–N145": 2.85, "C113–F146": 1.38, "C116–N145": 5.29}, "bonded_neighbours_Å": {"C113": "F146 1.38, C98 1.53, C102 1.53, C116 1.58", "C116": "C97 1.49, C101 1.49, C113 1.58", "N145": "F147 1.36, F148 1.36", "F146": "C113 1.38"}, "bader_charges_e": {"C113": 0.62, "C116": -0.02, "N145": 0.65, "F146": -0.67, "sum over the atoms from the gas": -0.69}, "moments_muB": {"cell": 0.0, "N145": -0.8, "C116": 0.79, "C115": 0.37, "C118": -0.36}, "gap_eV": {"r²SCAN+rVV10": 1.83, "HSE06-D3(BJ)": 2.57}, "dipole_e_Å": -1.53}]}, "structures": {"about": "Positions in Å of the reacting groups and the atoms that hold them, with the vacuum along +z. The minima and saddles are r²SCAN+rVV10's. The slab is periodic in its plane, so two bonded atoms may be printed a cell apart.", "the path's start": "C97 6.29 6.41 12.33; C98 6.29 8.74 12.35; C101 8.80 6.41 12.32; C102 8.80 8.74 12.35; C113 7.55 8.26 13.02; C116 7.55 6.87 13.01; N145 7.34 10.66 16.54; F146 7.29 9.64 15.60; F147 6.35 11.50 16.09; F148 8.48 11.34 16.14", "the saddle": "C97 6.29 6.40 12.33; C98 6.29 8.74 12.35; C101 8.80 6.40 12.33; C102 8.80 8.74 12.35; C113 7.55 8.28 13.03; C116 7.55 6.85 13.03; N145 7.55 10.18 16.21; F146 7.55 9.23 14.86; F147 6.50 10.99 15.93; F148 8.62 10.98 15.93", "the path's end": "C97 6.30 6.39 12.33; C98 6.30 8.74 12.34; C101 8.79 6.39 12.33; C102 8.79 8.74 12.34; C113 7.55 8.36 13.13; C116 7.55 6.78 13.05; N145 7.69 10.70 16.60; F146 7.55 8.88 14.41; F147 6.60 11.18 15.95; F148 8.72 11.16 15.86"}, "notes_on_the_results": {"doubts": ["In r²SCAN+rVV10 this slab is slightly lower with weak magnetic moments, which may be an artefact of the functional.", "The single point of the lowest product has a force of 0.20 eV/Å, where the run that made its structure had 0.03.", "The single point of the path's end has a force of 0.15 eV/Å, where the run that made its structure had 0.03."]}, "run_times": ["search for the step's paths with the learned potential PET-MAD and D3(BJ) (148 atoms): 1,971 s on 16 vCPUs (AMD EPYC).", "starts for a second search with the learned potential PET-MAD and D3(BJ) (148 atoms): 563 s on 8 vCPUs (AMD EPYC).", "searches for saddles and their ends with a learned potential, and not DFT (148 atoms): 64 s on one shared H100.", "r²SCAN+rVV10 relaxation in VASP, with the learned potential PET-MAD choosing the steps, 9 runs (144 to 148 atoms): 421 to 6,508 s each on 32 vCPUs (AMD EPYC, Intel Xeon).", "r²SCAN+rVV10 single point in VASP, after a rough start in RPBE, 12 runs (144 to 148 atoms): 1,417 to 7,372 s each on 32 vCPUs (AMD EPYC, Intel Xeon).", "r²SCAN+rVV10 relaxation of a molecule in VASP, with the learned potential PET-MAD choosing the steps (4 atoms): 192 s on 8 vCPUs (AMD EPYC).", "r²SCAN+rVV10 single point of a molecule in VASP, after a rough start in RPBE (4 atoms): 182 s on 8 vCPUs (AMD EPYC).", "r²SCAN+rVV10 search for saddles and their ends in VASP, with the learned potential PET-MAD choosing the steps (148 atoms): 16,964 s on 32 vCPUs (AMD EPYC).", "rev-vdW-DF2 single point in VASP, after a rough start in RPBE, 5 runs (144 to 148 atoms): 871 to 1,279 s each on 32 vCPUs (AMD EPYC, Intel Xeon).", "RPBE single point in VASP, after a rough start in RPBE, 5 runs (144 to 148 atoms): 813 to 1,167 s each on 32 vCPUs (AMD EPYC, Intel Xeon).", "HSE06-D3(BJ) single point in VASP, after a rough start in RPBE, 5 runs (144 to 148 atoms): 3,869 to 8,318 s each on 32 vCPUs (AMD EPYC, Intel Xeon).", "rev-vdW-DF2 single point of a molecule in VASP, after a rough start in RPBE (4 atoms): 37 s on 8 vCPUs (AMD EPYC).", "RPBE single point of a molecule in VASP, after a rough start in RPBE (4 atoms): 19 s on 8 vCPUs (AMD EPYC).", "HSE06-D3(BJ) single point of a molecule in VASP, after a rough start in RPBE (4 atoms): 32 s on 8 vCPUs (AMD EPYC).", "r²SCAN+rVV10 force constants by finite differences in VASP, 4 runs (144 to 148 atoms): 7,249 to 36,828 s each on 32 vCPUs (AMD EPYC, Intel Xeon).", "r²SCAN+rVV10 force constants by finite differences in VASP (4 atoms): 621 s on 8 vCPUs (AMD EPYC)."]}